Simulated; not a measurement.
{"formula": "Au4GaSn", "space_group": "C2/m", "property": "optical response and colour of a metal", "method": {"name": "r²SCAN", "program": "dft", "known_error": "In our tests on 21 metals, its reflectance near 633 nm missed the measured one by 4 percentage points in the median, but by 19 to 28 in copper, TiN and AuAl₂, and in an earlier test by 38 in VN."}, "notes": ["The spectrum is that of independent particles, without local fields or spin–orbit coupling. The free electrons' damping isn't calculated, but taken as 0.1 eV. The transitions between bands are smeared by 0.1 eV, and their lifetimes, which would smooth peaks and dips, are left out.", "A reflectance is a flat surface's at normal incidence, and the colour is that of its mirror reflection in daylight. They and ε are means over polarisations. The film is free-standing and has that mean ε, and the sunlight is AM1.5G. The sphere is far smaller than the wavelength, and a value for a range is a mean over photon energy.", "r²SCAN puts the filled d bands of Au too high, so any transitions from them begin too low, in a true metal by some tenths of an eV.", "The lowest plasmon is taken as the first energy at which ε₁ rises through zero with an ε₂ under 2, or under 5 if that zero is sharp. The strongest peak of energy loss can lie far higher. Over 8 eV ε₁ often grazes zero, so the plasmon can be many eV wide, and another zero could have counted. Its energy hasn't been tested against measurement."], "structure": {"cell": {"a": 5.21, "b": 5.33, "c": 8.201, "beta": 93.53}, "sites": [["Au", "4i", 0.0337, 0, 0.6782], ["Au", "4i", 0.4491, 0, 0.1601], ["Ga", "2a", 0, 0, 0], ["Sn", "2d", 0, 0.5, 0.5]], "relaxed_in": "r²SCAN", "starting_structure": "a calculated one from the Alexandria database"}, "values": {"unscreened_plasma_energy_of_free_electrons_eV": 7.19, "least_unscreened_plasma_energy_over_polarisations_eV": 6.6, "polarisation_of_plasmon_and_onset": "in the direction in which the crystal conducts best", "lowest_plasmon_eV": 10.28, "interband_onset_eV": null, "reflectance_percent": {"450 nm": 67, "550 nm": 69, "633 nm": 72, "650 nm": 73}, "permittivity_at_633_nm": {"ε1": -15, "ε2": 18}, "interband_ε2": {"0.5 eV": 92, "0.75 eV": 57, "1 eV": 32, "1.25 eV": 28, "1.5 eV": 27, "2 eV": 17, "3 eV": 11, "5 eV": 4.8}, "plasmonic_quality_−ε1/ε2_at_633_nm": 0.84, "colour_CIELAB": {"L*": 87, "a*": 1, "b*": 2, "C*": 2}, "sunlight_absorbed_by_an_opaque_piece_percent": 25, "daylight_through_a_10_nm_film_percent": 22, "width_of_hyperbolic_range_eV": 0.0, "absorption_of_a_small_sphere_in_water_um2_per_um3": {"400 to 700 nm": 14, "700 to 1350 nm": 2.9}, "mean_interband_ε2_from_800_to_2500_nm": 44}, "ground_state": {"method": "r²SCAN", "program": "dft", "energy_above_hull_meV_per_atom": 61, "magnetic_order": "none"}, "notes_on_the_results": {"notes": ["The free electrons' plasma energy is 7.19 eV (7.5 nearly perpendicular to the bc plane, 7.4 along b and 6.6 at 6° from c). The plasmon is given for light polarised in the direction in which the crystal conducts best. With the transitions between bands, the lowest plasmon lies at 10.28 eV, where that polarisation's ε₁ rises through zero and ε₂, with the free electrons' part, is 1.8.", "For light polarised in the direction in which the crystal conducts best, the ε₂ of the transitions between bands is already over 1 at 0.3 eV, the lowest energy that is looked at, so no onset is given. A clear window, in which it stays under 1 just above the plasmon, is looked for only where the plasmon lies under 5 eV.", "At 633 nm, by axis, ε is −21 + 14i perpendicular to the bc plane, −18 + 17i along b and −7.5 + 23i along c. Depending on the polarisation, the reflectance runs from 63 to 80%, a contrast of 17 points.", "The absorption of a small sphere of it in water has no strong, clear peak between 0.5 and 5 eV, but rises to 103 μm² per μm³ by 5 eV. The sphere's plasmon needs ε₁ near −3.5 and a small ε₂."]}, "run_times": {"this_property": ["r²SCAN single point with independent-particle optics (6 atoms, 588 k-points, 147-point k-mesh for the optics, 87 bands, k·p interpolation between the k-points): 2.5 min on 4 vCPUs (AMD EPYC)."]}}